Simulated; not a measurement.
{"title": "First ligand exchange, on amorphous HfO₂ with 6.7 OH per nm²: ZrCl₄ binds at O–H and loses Cl as HCl", "sort": "first ligand exchange", "process": "Steps of this sort occur in a precursor's half-cycle of atomic layer deposition. These molecules and this surface are one of many combinations that were calculated for comparison, and need not be a working process.", "equation": "O–H* + ZrCl₄ → O–ZrCl₃* + HCl", "notation": "A star marks what is bound to the surface.", "surface": "amorphous HfO₂ with 6.7 OH per nm²", "molecules": ["ZrCl₄, zirconium tetrachloride", "HCl, hydrogen chloride"], "series": [{"series": "on several surfaces: ZrCl₄ binds at X–H and loses Cl as HCl", "what_changes": "the surface", "here": "amorphous HfO₂ with 6.7 OH per nm²"}, {"series": "on amorphous HfO₂ with 6.7 OH per nm²: MCl₄ binds at O–H and loses Cl as HCl", "what_changes": "the central atom M", "here": "Zr"}, {"series": "on amorphous HfO₂ with 6.7 OH per nm²: ZrL₄ binds at O–H and loses L as HL", "what_changes": "the ligand L", "here": "Cl"}, {"series": "on amorphous HfO₂ with 6.7 OH per nm²: ZrCl₄ loses one Cl after another, the first as it arrives from the gas", "what_changes": "the number of ligands already lost", "here": 0}], "method": {"slab": "The slab was cut from a glass that the learned potential PET-MAD-S 1.6 quenched from the melt, and that r²SCAN+rVV10 relaxed to zero stress. Its lower part is held, and carries three split water molecules. That potential placed the water, and annealed the slab, and r²SCAN+rVV10 then chose among several forms. This is one patch of 1.2 nm² of one glass, whose sites differ from each other and from other patches'. For this record DFT relaxed all but the 49 held atoms of the slab's 105 (Hf₂₈H₁₄O₆₃), in a periodic cell of 11.05 by 10.82 Å at 92° (1.19 nm²) that is 30 Å high.", "dft": "Plane-wave PAW DFT in our DFT code, with a cutoff of 540 eV (around which the plane waves fade out), the Γ point alone, Gaussian smearing of 0.01 eV and a dipole correction. Each gas is one molecule in a box, at the same cutoff. Structures were converged on r²SCAN+rVV10's own forces, to 0.03 eV/Å unless a doubt says otherwise, by our optimiser, in which a learned potential only chooses the next point. Each energy is then a single point with a search for lower electronic states, magnetic ones included. The values in HSE06-D3(BJ), rev-vdW-DF2, RPBE and ωB97M-V are such single points on r²SCAN+rVV10's structures, and not those methods' own minima or saddles. RPBE has no dispersion term, so can put a state that dispersion binds, as it does a large adsorbed molecule, far too high.", "search": "Paths were searched with the potential PET-MAD (PET-MAD-S 1.6, learned from r²SCAN without spin), with D3(BJ) added. From 32 choices of reacting atoms it relaxed 282 poses with the bonds half made, tried to climb from 36 of them to saddles, and drove the bonds from 20 other starts, and found 17 paths, repeats included. The choices were of these sorts: at an OH bonded to one Hf, with that group's own hydrogen; at an OH bonded to two Hf, with that group's own hydrogen; at an OH bonded to one Hf, with the proton of a neighbour, an OH bonded to one Hf; at an OH bonded to one Hf, with the proton of a neighbour, an OH bonded to two Hf; at an OH bonded to two Hf, with the proton of a neighbour, an OH bonded to two Hf; at an OH bonded to two Hf, with that group's own hydrogen, from a start that also touches an OH bonded to one Hf; at an OH bonded to one Hf, with that group's own hydrogen, from a start that also touches an OH bonded to two Hf; at an OH bonded to two Hf, with that group's own hydrogen, from a start that also touches an O atom bonded to three Hf. A second learned potential made 180 further searches for saddles and relaxed 200 poses of the adsorbed gas. The path that is given began as the second potential's proposal. 7 of the lowest paths were then tried in DFT. The record gives one that runs downhill from the gas if there is one, and otherwise the lowest, preferring those without side reactions. Each saddle has a negative curvature in DFT, and was followed down on both sides. A lower path, or another reaction altogether, may exist. Any barrier between the gas and the path's start wasn't searched for in DFT.", "zero_point_terms": "They are harmonic, from the vibrations of 8 atoms at and around the reacting bonds, with all the others held. Each is for r²SCAN+rVV10's own states, and needn't suit a method whose value is between others.", "warnings": "The optimiser's points go through the program's interface for dynamics, which can warn of a trajectory's energy whenever the search jumps to an unrelated structure. A real change of electronic state at a given structure shows against its single point, and is then listed as a doubt."}, "known_errors": ["This sort of step missed our check against measurements. Against 4 measured apparent activation energies, of silanes with silica's OH and of water with Al–CH₃, with zero-point terms added, r²SCAN+rVV10 was off by 0.27 eV on average (31% of their mean size), and too low in 2. On the same structures the error was 0.26 eV (30%) in HSE06-D3(BJ), 0.28 eV (33%) in rev-vdW-DF2, 0.48 eV (56%) in RPBE. Of 5 differences over 0.3 eV between those cases, r²SCAN+rVV10 had the right sign in 3, and was off by 0.45 eV (55%) on average. One reference was measured in supercritical CO₂, and one is our slope through two measured rates. No barrier of a metal precursor, or on a nitride, was checked. As a rough test of energies, one molecule's ligand exchanges in r²SCAN+rVV10 released this share of a whole cycle's measured heat, which includes the film's condensation: 72% for Al₂O₃.", "In 97 random steps of this kind, searched with one potential, a second search with twice the tries found a path more than 0.1 eV lower, or one with no barrier, in 16, where barriers averaged 0.9 eV. Three slower ones hadn't ended, and neither search can find a mechanism that wasn't among its routes.", "On our structures, mostly of non-metals, VASP's single points repeated 133 of r²SCAN+rVV10's barriers to 0.008 eV on average (1% of their mean size), and 159 reaction energies to 0.012 eV (1%). A finer k-mesh moved such values by under 0.01 eV on average (under 1%), and by 0.17 eV at most.", "Energies are electronic ones, extrapolated to no smearing, with no zero-point, thermal or entropy terms and no spin–orbit coupling. They hold for this slab and coverage, and the slab's size wasn't varied for this case."], "doubts": ["Some of these results are doubtful; see the notes after them."], "reacting_bonds": {"site_and_mechanism": "at an OH bonded to one Hf, with that group's own hydrogen", "bonds_to_form": ["H101–Cl107", "Zr106–O100"], "bonds_to_break": ["O100–H101"], "bonds_free_to_break_or_stay": ["Zr106–Cl107"]}, "outcome": "One saddle was found on the path.", "values": [{"quantity": "barrier", "definition": "The energy of the saddle less that of the path's start.", "eV": null}, {"quantity": "saddle's energy from the gas", "definition": "The energy of the saddle less that of the reactants apart. It's negative where the saddle lies below the gas's level.", "eV": null}, {"quantity": "reverse barrier", "definition": "The energy of the saddle less that of the path's end.", "eV": {"r²SCAN+rVV10": 0.01, "HSE06-D3(BJ)": 0.01, "rev-vdW-DF2": 0.02, "RPBE": 0.02, "ωB97M-V": -0.03}, "agreement": "The slab's 4 methods with dispersion lie on both sides of zero, and span 0.05 eV.", "zero_point_term_to_add_eV": {"r²SCAN+rVV10": -0.02}}, {"quantity": "largest rise", "definition": "Each method's own largest rise from one state to a later one, between the reactants and the products, among the states that it calculated. In r²SCAN+rVV10 it's from the path's start to the products apart. In rev-vdW-DF2 and RPBE it would be the barrier, and is left out.", "eV": {"r²SCAN+rVV10": 1.32, "HSE06-D3(BJ)": 1.29, "rev-vdW-DF2": null, "RPBE": null, "ωB97M-V": 1.43}, "agreement": "The slab's 3 methods with dispersion span 0.14 eV, or 11% of r²SCAN+rVV10's value.", "zero_point_term_to_add_eV": {"r²SCAN+rVV10": -0.14}}, {"quantity": "adsorption energy", "definition": "The energy of the path's start less that of the reactants apart. It's negative where the gas binds, before it reacts. Only places near the reacting sites were searched.", "eV": {"r²SCAN+rVV10": -2.75, "HSE06-D3(BJ)": -2.95, "rev-vdW-DF2": -2.3, "RPBE": -0.86, "ωB97M-V": -2.93}, "agreement": "The slab's 4 methods with dispersion agree on the sign, and span 0.65 eV, or 24% of r²SCAN+rVV10's value. RPBE, without dispersion, has the same sign as r²SCAN+rVV10.", "zero_point_term_to_add_eV": {"r²SCAN+rVV10": 0.02}}, {"quantity": "reaction energy", "definition": "The energy of the products apart less that of the reactants apart. It's negative where the step releases energy. The surface after was relaxed from this path's end, and may not be in its lowest form.", "eV": {"r²SCAN+rVV10": -1.43, "HSE06-D3(BJ)": -1.66, "rev-vdW-DF2": -1.19, "RPBE": -0.33, "ωB97M-V": -1.59}, "agreement": "The slab's 4 methods with dispersion agree on the sign, and span 0.47 eV, or 33% of r²SCAN+rVV10's value. RPBE, without dispersion, has the same sign as r²SCAN+rVV10.", "zero_point_term_to_add_eV": {"r²SCAN+rVV10": -0.12}}, {"quantity": "reaction energy to the lowest product found", "definition": "The same equation's energy, to the lowest product of a separate search over sites and conformers, which a learned potential proposed and DFT relaxed. No path to that product was calculated. This case's series take this value. Its route or site, before it relaxed: at an OH bonded to one Hf, with that group's own hydrogen. In it O103 is bonded to Zr106 and Hf55; Zr106 is bonded to O103, O100, Cl108, Cl110 and Cl109.", "eV": {"r²SCAN+rVV10": -1.5, "HSE06-D3(BJ)": -1.69, "rev-vdW-DF2": -1.22, "RPBE": -0.31, "ωB97M-V": -1.67}, "agreement": "The slab's 4 methods with dispersion agree on the sign, and span 0.47 eV, or 31% of r²SCAN+rVV10's value. RPBE, without dispersion, has the same sign as r²SCAN+rVV10."}, {"quantity": "reaction energy before anything leaves", "definition": "The energy of the path's end less that of the reactants apart.", "eV": {"r²SCAN+rVV10": -1.44, "HSE06-D3(BJ)": -1.69, "rev-vdW-DF2": -1.19, "RPBE": -0.03, "ωB97M-V": -1.5}, "agreement": "The slab's 4 methods with dispersion agree on the sign, and span 0.50 eV, or 35% of r²SCAN+rVV10's value.", "zero_point_term_to_add_eV": {"r²SCAN+rVV10": -0.06}}, {"quantity": "desorption energy of what leaves", "definition": "The energy of the products apart less that of the path's end. It includes the surface's relaxation afterwards, and no barrier to it was searched for.", "eV": {"r²SCAN+rVV10": 0.02, "HSE06-D3(BJ)": 0.03, "rev-vdW-DF2": 0.0, "RPBE": -0.3, "ωB97M-V": -0.08}, "agreement": "The slab's 4 methods with dispersion lie on both sides of zero, and span 0.11 eV.", "zero_point_term_to_add_eV": {"r²SCAN+rVV10": -0.06}}], "notes": ["No rate is given, since the barrier or the vibrations that were calculated don't support one."], "states": {"about": "All of these are r²SCAN+rVV10's, unless a key names another method. An atom's number is its place in the cell, and a bonded neighbour is any atom within about 1.3 times the sum of the covalent radii, which at a saddle can be a mere contact. Energies count from the surface before the step, with any arriving gas far away. An imaginary wavenumber is from DFT's curvature along a direction that the optimiser's model gave, so its size is a lower limit. Stiff vibrations are the harmonic ones above 1300 cm⁻¹, of the atoms around the reacting bonds alone. A slab's gap and edges are those of the whole thin slab at its k-points, surface states and underside included, so they aren't the material's own. Where a molecule has no bound empty level, its LUMO is a state of its box. The dipole is the whole cell's, and is positive where its positive end is on top.", "in_order": [{"state": "the surface before the step", "is": "a minimum", "lengths_Å": {"O100–H101": 0.97}, "stiff_vibrations_per_cm": [3675], "bonded_neighbours_Å": {"O100": "H101 0.97, Hf71 2.00", "H101": "O100 0.97"}, "bader_charges_e": {"O100": -1.28, "H101": 0.59}, "gap_eV": {"r²SCAN+rVV10": 4.29, "HSE06-D3(BJ)": 5.31}, "band_edges_from_the_vacuum_eV": {"r²SCAN+rVV10": {"highest_filled": -5.69, "lowest_empty": -1.4}, "HSE06-D3(BJ)": {"highest_filled": -6.39, "lowest_empty": -1.07}}, "dipole_e_Å": 0.45}, {"state": "the arriving gas", "is": "a molecule of ZrCl₄", "lengths_Å": {"Zr106–Cl107": 2.32}, "bonded_neighbours_Å": {"Zr106": "Cl108 2.32, Cl107 2.32, Cl110 2.32, Cl109 2.32", "Cl107": "Zr106 2.32"}, "bader_charges_e": {"Zr106": 2.35, "Cl107": -0.59}, "homo_lumo_gap_eV": {"r²SCAN+rVV10": 5.3, "HSE06-D3(BJ)": 6.2}}, {"state": "the path's start", "is": "a minimum", "energy_eV": -2.75, "lengths_Å": {"H101–Cl107": 3.02, "Zr106–O100": 2.15, "O100–H101": 0.97, "Zr106–Cl107": 2.44}, "stiff_vibrations_per_cm": [3759], "bonded_neighbours_Å": {"O100": "H101 0.97, Hf71 2.15, Zr106 2.15", "H101": "O100 0.97", "Zr106": "O100 2.15, O103 2.18, Cl108 2.38, Cl110 2.44, Cl107 2.44, Cl109 2.53", "Cl107": "Zr106 2.44"}, "bader_charges_e": {"O100": -1.29, "H101": 0.6, "Zr106": 2.55, "Cl107": -0.67, "sum over the atoms from the gas": -0.13}, "gap_eV": {"r²SCAN+rVV10": 3.69, "HSE06-D3(BJ)": 4.73}, "dipole_e_Å": -0.44, "other_bonds_since_the_reactants": "Hf71–Cl109 and O103–Zr106 formed"}, {"state": "the saddle", "is": "a saddle", "energy_eV": -1.43, "lengths_Å": {"H101–Cl107": 1.3, "Zr106–O100": 1.9, "O100–H101": 2.33, "Zr106–Cl107": 3.98}, "angles_deg": {"O100–H101–Cl107": 134, "Zr106–Cl107–H101": 25, "H101–O100–Zr106": 85, "Cl107–Zr106–O100": 57}, "imaginary_wavenumber_per_cm": 219, "stiff_vibrations_per_cm": [2694], "bonded_neighbours_Å": {"O100": "Zr106 1.90, Hf71 2.02", "H101": "Cl107 1.30", "Zr106": "O100 1.90, O103 2.29, Cl108 2.39, Cl110 2.40, Cl109 2.44", "Cl107": "H101 1.30"}, "bader_charges_e": {"O100": -1.23, "H101": 0.35, "Zr106": 2.48, "Cl107": -0.36}, "gap_eV": {"r²SCAN+rVV10": 4.03, "HSE06-D3(BJ)": 5.09}, "dipole_e_Å": -0.38, "other_bonds_since_the_reactants": "O103–Zr106 formed"}, {"state": "the path's end", "is": "a minimum", "energy_eV": -1.44, "lengths_Å": {"H101–Cl107": 1.33, "Zr106–O100": 1.89, "O100–H101": 2.61, "Zr106–Cl107": 3.93}, "stiff_vibrations_per_cm": [2311], "bonded_neighbours_Å": {"O100": "Zr106 1.89, Hf71 2.01", "H101": "Cl107 1.33", "Zr106": "O100 1.89, O103 2.34, Cl108 2.39, Cl110 2.39, Cl109 2.44", "Cl107": "H101 1.33"}, "bader_charges_e": {"O100": -1.23, "H101": 0.39, "Zr106": 2.47, "Cl107": -0.42}, "gap_eV": {"r²SCAN+rVV10": 4.02, "HSE06-D3(BJ)": 5.07}, "dipole_e_Å": -0.39, "other_bonds_since_the_reactants": "O103–Zr106 formed"}, {"state": "the surface after the step", "is": "a minimum", "lengths_Å": {"Zr106–O100": 1.88}, "bonded_neighbours_Å": {"O100": "Zr106 1.88, Hf71 2.05", "Zr106": "O100 1.88, O103 2.15, Cl110 2.37, Cl109 2.48, Cl108 2.50"}, "bader_charges_e": {"O100": -1.23, "Zr106": 2.49}, "gap_eV": {"r²SCAN+rVV10": 3.88, "HSE06-D3(BJ)": 4.93}, "band_edges_from_the_vacuum_eV": {"r²SCAN+rVV10": {"highest_filled": -6.69, "lowest_empty": -2.8}, "HSE06-D3(BJ)": {"highest_filled": -7.38, "lowest_empty": -2.45}}, "dipole_e_Å": -0.22, "other_bonds_since_the_reactants": "Hf71–Cl109 and O103–Zr106 formed"}, {"state": "the leaving gas", "is": "a molecule of HCl", "lengths_Å": {"H101–Cl107": 1.28}, "stiff_vibrations_per_cm": [2968], "bonded_neighbours_Å": {"H101": "Cl107 1.28", "Cl107": "H101 1.28"}, "bader_charges_e": {"H101": 0.29, "Cl107": -0.29}, "homo_lumo_gap_eV": {"r²SCAN+rVV10": 7.77, "HSE06-D3(BJ)": 8.29}}]}, "structures": {"about": "Positions in Å of the reacting groups and the atoms that hold them, with the vacuum along +z. The slab is periodic in its plane, so two bonded atoms may be printed a cell apart. The minima and saddles are r²SCAN+rVV10's.", "the path's start": "Hf71 7.44 6.64 15.42; O100 6.16 7.69 16.79; H101 5.72 8.50 16.52; O103 5.00 5.54 18.52; Zr106 6.25 7.28 18.91; Cl107 4.20 8.61 19.12; Cl108 6.50 6.41 21.11; Cl109 8.08 5.82 17.96; Cl110 7.67 9.25 19.15", "the saddle": "Hf71 7.51 6.64 15.37; O100 7.24 7.05 17.33; H101 5.22 7.59 18.36; O103 5.28 5.47 18.46; Zr106 7.49 5.91 18.83; Cl107 4.65 8.71 18.71; Cl108 6.63 6.55 20.97; Cl109 7.98 3.60 18.23; Cl110 9.80 6.43 19.24", "the path's end": "Hf71 7.52 6.64 15.37; O100 7.30 7.04 17.33; H101 5.02 7.29 18.58; O103 5.27 5.54 18.47; Zr106 7.55 5.93 18.83; Cl107 4.63 8.56 18.71; Cl108 6.72 6.55 20.99; Cl109 7.95 3.59 18.27; Cl110 9.87 6.38 19.17"}, "notes_on_the_results": {"doubts": ["At the saddle none of the step's own bonds is clearly forming or breaking: each is either well beyond a bond's length or little changed by the unstable mode, in which H101 moves most. So it's either a very loose saddle or that of another motion on the way, such as a group's turning. Values that rest on it are this path's, and a better path may lie lower."]}, "run_times": ["search for the step's paths with the learned potential PET-MAD and D3(BJ) (110 atoms): 9,173 s on 16 vCPUs (AMD EPYC).", "first guesses at the step's saddles with the learned potential PET-MAD and D3(BJ) (110 atoms): 541 s on 16 vCPUs (AMD EPYC).", "searches for saddles and their ends with a learned potential, and not DFT, 3 runs (110 atoms): 35 to 299 s each on one shared H100.", "turning groups about their bonds, with no energies: 2 s on 4 vCPUs (AMD EPYC).", "relaxations with a learned potential, and not DFT, 2 runs (108 to 110 atoms): 30 to 62 s each on one shared H100.", "checks of the proposed structures with the learned potential PET-MAD and D3(BJ), 2 runs (110 atoms): 51 to 963 s each on 8 vCPUs (AMD EPYC).", "r²SCAN+rVV10 relaxation in our DFT code, with the learned potential PET-MAD choosing the steps, 9 runs (105 to 110 atoms): 46 to 309 s each on 16 vCPUs (AMD EPYC, Intel Xeon).", "r²SCAN+rVV10 single point in our DFT code, with a search for lower electronic states, 12 runs (105 to 110 atoms): 96 to 265 s each on 16 vCPUs (AMD EPYC, Intel Xeon).", "r²SCAN+rVV10 relaxation of a molecule in our DFT code, with the learned potential PET-MAD choosing the steps, 2 runs (2 to 5 atoms): 16 to 21 s each on 8 vCPUs (AMD EPYC).", "r²SCAN+rVV10 single point of a molecule in our DFT code, with a search for lower electronic states, 2 runs (2 to 5 atoms): 19 to 25 s each on 8 vCPUs (AMD EPYC).", "r²SCAN+rVV10 search for saddles and their ends in our DFT code, with the learned potential PET-MAD choosing the steps (110 atoms): 5,100 s on 16 vCPUs (Intel Xeon).", "search for the lowest product with the learned potential PET-MAD and D3(BJ) (110 atoms): 471 s on 16 vCPUs (Intel Xeon).", "rev-vdW-DF2 single point in our DFT code, with a search for lower electronic states, 2 runs (105 to 108 atoms): 75 to 251 s each on 16 vCPUs (Intel Xeon, Intel Xeon Platinum 8259CL).", "RPBE single point in our DFT code, with a search for lower electronic states, 2 runs (105 to 108 atoms): 57 to 61 s each on 16 vCPUs (Intel Xeon, Intel Xeon 6975P-C).", "HSE06-D3(BJ) single point in our DFT code, with a search for lower electronic states (108 atoms): 20 s on one H100.", "ωB97M-V single point in our DFT code, with a search for lower electronic states (108 atoms): 2,052 s on 16 vCPUs (AMD EPYC).", "rev-vdW-DF2 single point of a molecule in our DFT code, with a search for lower electronic states, 2 runs (2 to 5 atoms): 15 to 18 s each on 8 vCPUs (AMD EPYC).", "RPBE single point of a molecule in our DFT code, with a search for lower electronic states, 2 runs (2 to 5 atoms): 8 to 11 s each on 8 vCPUs (AMD EPYC).", "HSE06-D3(BJ) single point of a molecule in our DFT code, with a search for lower electronic states, 2 runs (2 to 5 atoms): 18 to 25 s each on 8 vCPUs (AMD EPYC).", "ωB97M-V single point of a molecule in our DFT code, with a search for lower electronic states, 2 runs (2 to 5 atoms): 43 to 86 s each on 8 vCPUs (AMD EPYC, Intel Xeon).", "HSE06-D3(BJ) single point in our DFT code, with a search for lower electronic states (105 atoms): 16 s on one H200.", "ωB97M-V single point in our DFT code, with a search for lower electronic states (105 atoms): 39 s on one H200.", "rev-vdW-DF2 single points on 4 structures in our DFT code, with a search for lower electronic states (110 atoms): 296 s on 16 vCPUs (Intel Xeon).", "RPBE single points on 4 structures in our DFT code, with a search for lower electronic states (110 atoms): 161 s on 16 vCPUs (AMD EPYC).", "HSE06-D3(BJ) single points on 4 structures in our DFT code, with a search for lower electronic states (110 atoms): 2,655 s on 16 vCPUs (AMD EPYC).", "ωB97M-V single points on 4 structures in our DFT code, with a search for lower electronic states (110 atoms): 9,837 s on 16 vCPUs (AMD EPYC).", "r²SCAN+rVV10 force constants by finite differences in our DFT code, 5 runs (105 to 110 atoms): 328 to 1,453 s each on 16 vCPUs (AMD EPYC, Intel Xeon, Intel Xeon 6975P-C).", "r²SCAN+rVV10 force constants by finite differences in our DFT code, 2 runs (2 to 5 atoms): 44 to 84 s each on 8 vCPUs (AMD EPYC)."]}